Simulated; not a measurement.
{"formula": "Ta3Mn8Zn", "space_group": "P3m1", "property": "Bader charges", "method": {"name": "r²SCAN, with Bader's analysis of the density", "program": "our DFT code", "known_error": "In our tests on over 100 crystals, our DFT code's and VASP's mean charges of an element differed by 0.01 e in the median, and by about 0.3 e at most, in perchlorates, where our DFT code's match a calculation with all the electrons."}, "notes": ["Sites are numbered by element in the order of the structure's list, and are given only where an element's atoms differ by 0.05 e or more.", "A Bader charge is not an oxidation state: in a salt it's usually smaller, and in an alloy it also counts how the atoms share the space.", "Our own script averages the atoms' charges, and gives any maximum of the density on a bond between two like atoms of a non-metal or metalloid to those atoms.", "Electrons between the atoms, as in an electride, count as an atom's unless the density has a maximum there.", "The values leave out spin–orbit coupling.", "The remaining notes are on the crystal's structure and ground state.", "A non-collinear magnetic order, of which none was calculated, may be lower.", "r²SCAN can give a metal moments that are too large, or that the real one lacks, and can choose the wrong order."], "caution": "The crystal's structure or ground state is in some doubt; see the notes after the results.", "values": {"mean_charges_e": {"Ta": 0.66, "Mn": -0.24, "Zn": -0.04}, "charges_of_unlike_sites_e": {"Mn1": -0.31, "Mn2": -0.24, "Mn3": -0.24, "Mn4": -0.22}, "mean_basin_volumes_Å3": {"Ta": 16.3, "Mn": 13.0, "Zn": 13.9}}, "structure": {"cell": {"a": 4.942, "c": 7.901}, "sites": [["Ta", "1a", 0, 0, 0], ["Ta", "1a", 0, 0, 0.3596], ["Ta", "1b", "1/3", "2/3", 0.5059], ["Mn", "1c", "2/3", "1/3", 0.4297], ["Mn", "1c", "2/3", "1/3", 0.929], ["Mn", "3d", 0.495, 0.505, 0.1804], ["Mn", "3d", 0.8388, 0.1612, 0.6818], ["Zn", "1b", "1/3", "2/3", 0.8702]], "relaxed_in": "r²SCAN", "starting_structure": "a calculated one, made by putting other elements into a structure from the Materials Project or the Crystallography Open Database and relaxing it with the learned potential PET-OMat"}, "ground_state": {"method": "r²SCAN", "program": "our DFT code", "energy_above_hull_meV_per_atom": 72, "magnetic_order": "antiferromagnetic"}, "notes_on_the_results": {"notes": ["The remaining notes are on the crystal's structure and ground state.", "In its magnetic order, a distortion strains the crystal by up to 1.4% and shifts atoms by up to 0.09 Å, which is averaged out in the structure that is given."]}, "run_times": {"this_property": ["Our DFT code, r²SCAN single point with Bader charges (24 atoms, 280 k-points, spin-polarised): 3.2 min on 16 vCPUs (AMD EPYC)."]}}